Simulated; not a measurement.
{"formula": "Mg2TeSe", "space_group": "P3m1", "property": "point defect", "of": {"defect": "Se vacancy"}, "method": {"name": "DD-RSH-CAM supercell at one k-point, with the atoms held where r²SCAN+rVV10 left them after a search in PBEsol, and corrected for its size", "program": "VASP 6.6.1, with our DFT code for the band gap and the permittivities, and pydefect 0.10.1 for the correction", "known_error": "Seven anion vacancies' levels were 0.2 eV from measured ones on average."}, "notes": ["Charges from +2 to −2 were calculated, in a supercell of 48 atoms whose images lie 11.3 Å apart. There, at one mean-value k-point, away from Γ, VASP relaxed 14 defect structures with PBEsol, and then, with r²SCAN+rVV10, the best at each charge that the defect held. A relaxation stops, often at its first step in the second functional, once it is predicted to gain under 4 meV more in the first or 8 meV in the second, and that gain is counted. One that runs out of steps may have up to 50 meV left. The size correction (after Kumagai and Oba) uses a static permittivity of 7.0 to 7.5 by axis.", "Only the nearest neighbours are listed, so longer bonds may be left out.", "The remaining notes are on the crystal's structure and ground state.", "The gap in r²SCAN+rVV10 is typically 20 to 30% too narrow, by our tests.", "With spin–orbit coupling a gap in r²SCAN+rVV10 is usually too narrow, so it needn't be nearer the real one than the gap without."], "caution": "The crystal's structure or ground state is in some doubt; see the notes after the results.", "structure": {"cell": {"a": 4.38, "c": 7.116}, "sites": [["Mg", "1a", 0, 0, 0], ["Mg", "1b", "1/3", "2/3", 0.4598], ["Te", "1a", 0, 0, 0.6073], ["Se", "1b", "1/3", "2/3", 0.0989]], "relaxed_in": "r²SCAN+rVV10", "starting_structure": "a calculated one from the Alexandria database"}, "values": {"host_band_gap_eV": 3.39, "stable_charges": [2, 0, -1], "transition_levels": [{"charges": "+2/0", "above_valence_band_eV": 1.98, "below_conduction_band_eV": 1.4}, {"charges": "0/-1", "above_valence_band_eV": 3.2, "below_conduction_band_eV": 0.18}]}, "ground_state": {"method": "r²SCAN+rVV10", "program": "our DFT code", "energy_above_hull_meV_per_atom": 35, "magnetic_order": "none"}, "notes_on_the_results": {"notes": ["VASP then ran DD-RSH-CAM on five of the defect's structures and on the perfect cell, with the atoms held. Those are the states that were stable in r²SCAN or might become so, and the hybrid hasn't tested any other charge. The valence-band top is the perfect cell's highest level, moved by r²SCAN's step from its k-point to the true top, and the gap of 3.4 eV is DD-RSH-CAM's by our DFT code. These values leave out spin–orbit coupling, which narrows the ground state's gap by 0.26 eV. DD-RSH-CAM's share of exact exchange falls from 100% at short range to 21% at long range, which is the inverse of the crystal's electronic permittivity, and is half way between at 0.4 Å.", "As the Fermi level rises through the gap, the defect's charge goes from +2 to 0, then −1. (+2/0) lies 1.98 eV above the valence-band top and 1.40 eV below the conduction-band bottom. It takes more than one electron at once (negative U), and there the charge +1 lies 0.23 eV higher. (0/−1) lies 3.20 eV above the valence-band top and 0.18 eV below the conduction-band bottom.", "Counting from the valence-band top, the study from r²SCAN+rVV10's energies, in HSE06's gap of 2.7 eV, has (+2/0) at 1.39 eV. That puts (+2/0) 1.27 eV below HSE06's conduction-band bottom.", "At a charge of +2, one Mg atom nearby moves 1.5 Å away from the site, and then has 3 Te at 2.67 Å and 1 Se at 2.91 Å, while 3 other Mg atoms move 0.8 Å away from the site. At a charge of 0, its 4 nearest Mg (at first 2.57 to 2.63 Å away) move by 0.1 to 0.6 Å inwards. At a charge of −1, with one unpaired electron and 45% of the atoms' spin on two Mg, its 4 nearest Mg (at first 2.57 to 2.63 Å away) move by 0.2 to 0.7 Å inwards.", "The remaining notes are on the crystal's structure and ground state.", "Another structure of this formula, one from Alexandria in space group I-42d, lies 12 meV per atom below the crystal."]}, "run_times": {"this_property": ["Our DFT code, r²SCAN DFPT permittivity and Born charges with their ground state (4 atoms, 144 k-points, further k-points of its own for the field's response): 37 s on 4 vCPUs (AMD EPYC).", "Our DFT code, RPA@r²SCAN dielectric matrix at one q-point with its ground state (4 atoms, 9 k-points, 1,061 empty bands, 150 eV screening cutoff): 17 s on 16 vCPUs (AMD EPYC).", "Our DFT code, DD-RSH-CAM single point (4 atoms, 108 k-points): 19 s on 16 vCPUs (Intel Xeon).", "Our DFT code, r²SCAN single point, 2 runs (4 atoms): 6 s (108 k-points) and 11 s (450 k-points) on 4 vCPUs (AMD EPYC).", "Our DFT code, r²SCAN single point with band energies, 2 runs (4 atoms, 108 k-points): 6 s (bands at 7 k-points) and 11 s (bands at 68 k-points) on 4 vCPUs (AMD EPYC).", "Our DFT code, HSE06 single point (4 atoms, 108 k-points): 12 s on 16 vCPUs (AMD EPYC).", "Our DFT code, r²SCAN single point with band energies (4 atoms, 196 k-points, bands at 4 k-points): 8 s on 4 vCPUs (Intel Xeon).", "Our DFT code, r²SCAN DFPT Γ-point phonons, permittivity and Born charges with their ground state (4 atoms, 144 k-points, further k-points of its own for the field's response): 42 s on 4 vCPUs (AMD EPYC).", "pydefect, finite-size charge corrections, 18 runs: 2 to 3 s each on 4 vCPUs, summing to 38 s.", "Its runs, timed or not, include those on the perfect crystal, and the semilocal search for the defect's structures."]}}